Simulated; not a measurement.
{"formula": "NiIn(BO3)2", "space_group": "P-1", "property": "magnetic ground state among collinear orders", "method": {"name": "r²SCAN+U (U = 2.4 eV on Ni)", "program": "dft", "known_error": "On oxides and halides with a U in our tests, it told rightly whether a magnet has a net moment or is an antiferromagnet in 158 of 184, missed measured ordered moments by 0.3 μB on average, and gave an order to 10 of 11 that really have none. Its competing phases and elements may have used one too. Put on one zero, their energies agreed within 0.13 meV per atom in nine of ten, but about one magnetic run in fifty ended in another state."}, "notes": ["The moments are spins alone, and a site's is that within a sphere whose radius is about 0.4 of its atom's shortest bond.", "A label such as O3 counts that element's sites, in the structure's order.", "In our tests on oxides, the gap in r²SCAN with a U missed measured ones by 0.5 eV on average, and was about as often too wide as too narrow.", "With a U, an order of the d orbitals can distort a crystal far more than it really does."], "caution": "Some of these results are doubtful; see the notes after them.", "structure": {"cell": {"a": 4.61, "b": 4.672, "c": 5.579, "alpha": 90.05, "beta": 113.81, "gamma": 118.19}, "sites": [["Ni", "1a", 0, 0, 0], ["In", "1g", 0, 0.5, 0.5], ["B", "2i", 0.4955, 0.7519, 0.2261], ["O", "2i", 0.2046, 0.966, 0.7706], ["O", "2i", 0.2102, 0.7757, 0.2311], ["O", "2i", 0.4862, 0.4578, 0.2432]], "relaxed_in": "r²SCAN+U (U = 2.4 eV on Ni)", "starting_structure": "a calculated one from the Alexandria database"}, "values": {"magnetic_order": "antiferromagnetic", "kind_of_order_is_decided_in_this_method": true, "net_moment_μB_per_formula_unit": 0.0, "site_moments_μB": {"Ni": [1.12, -1.12], "O3": [0.06, -0.06]}, "list_of_orders_from_another_structure_or_filling": [{"order": "the ground state's order (spins opposed in all of the Ni–Ni pairs at 4.61 Å, all at 4.67 Å, none at 5.58 Å and all at 5.62 Å)", "energy_meV_per_magnetic_atom": -4.1}, {"order": "spins opposed in all of the Ni–Ni pairs at 4.61 Å, all at 4.67 Å, all at 5.58 Å and none at 5.62 Å", "energy_meV_per_magnetic_atom": -3.9}, {"order": "spins opposed in none of the Ni–Ni pairs at 4.61 Å, all at 4.67 Å, none at 5.58 Å and none at 5.62 Å", "energy_meV_per_magnetic_atom": -2.8}, {"order": "spins opposed in all of the Ni–Ni pairs at 4.61 Å, none at 4.67 Å, all at 5.58 Å and none at 5.62 Å", "energy_meV_per_magnetic_atom": -1.6}, {"order": "parallel spins", "energy_meV_per_magnetic_atom": 0}]}, "ground_state": {"method": "r²SCAN+U", "program": "dft", "energy_above_hull_meV_per_atom": 58}, "notes_on_the_results": {"notes": ["By their coarse meshes of k-points, the list's energies can be several meV off.", "The runs in the list of orders had another structure, spin state or filling of the orbitals than the ground state, so their energies don't measure the coupling of its spins.", "The crystal's relaxation began in space group R-3 with 10 atoms in the primitive cell, and didn't keep that symmetry.", "Spins are opposed in all of the Ni–Ni pairs at 4.61 Å and in all at 4.67 Å. The spins form alternating (1 −1 0) layers, 3.8 Å apart.", "This is the lowest state found from 16 collinear starts. The list's distances and energies, per Ni, are from rougher runs with fewer k-points, on one structure close to the final one. With the two compared states relaxed and with the full k-points, this state lies 3.9 meV per Ni below parallel spins. The list leaves out further states, from +0.7 up.", "The starting structure's symmetry leaves electrons in a partly filled degenerate level, so strains that split it were tried too, and led to this state.", "Parallel spins gain 68 meV per Ni on leaving the crystal's symmetry, under which the electrons share a degenerate level's orbitals equally. That comes from filling some of those orbitals rather than others, together with the distortion, and mostly from the filling if the atoms hardly move. The comparison of the orders allows for it.", "The electrons with a U may settle in several states, and this is the lowest that a search found in this cell. The orbitals with a U have less symmetry than the starting structure, and the atoms were free to follow. A run that starts from free atoms' orbitals, with high parallel spins, ends instead in another insulating state with moments of 2.1 μB. That lies 40 meV per atom above the lowest state that a search of the orbitals finds, with both on a starting guess that a learned potential had relaxed and DFT hadn't."]}}